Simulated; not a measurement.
{"formula": "RbAlBr6", "space_group": "P1", "property": "effective masses", "method": {"name": "r²SCAN+rVV10 without spin–orbit coupling or phonons, as the bare bands' conductivity masses, averaged over each edge's carriers at 300 K", "program": "The DFT code and BoltzTraP2 26.3.1", "known_error": "We have no test on bands as narrow as its holes', whose masses depend strongly on the functional, and whose real carriers often hop as small polarons, while in our tests the electrons' masses of 12 semiconductors were 8% off HSE06's."}, "notes": ["A carrier's mass is the harmonic mean over directions.", "The distance to the next band is the least at one k-point, among the states within 0.1 eV of the edge.", "Values are capped at 50 mₑ. A heavier mass is only rough, and the interpolation's noise can make it far too light.", "Coordinates of k are in the reciprocal axes of the conventional cell.", "The remaining notes are on the crystal's structure and ground state.", "The gap of a halide in r²SCAN+rVV10 is typically 25 to 35% too narrow, by our tests."], "caution": "The crystal's structure or ground state is in some doubt; see the notes after the results.", "values": {"electron_mass_mₑ": 1.6, "electron_masses_by_direction_mₑ": {"at 25° from [10−1]": 0.53, "at 14° from [101]": "over 50", "at 14° from the normal to the ac plane": "over 50"}, "electron_density_of_states_mass_mₑ": 8.7, "effective_density_of_conduction_states_at_300_K_per_cm3": 6.5e+20, "conduction_bottom_at": "near k = (0.17, 0.1, −0.17)", "distance_to_the_next_conduction_band_eV": 2.53, "hole_mass_mₑ": 4.7, "hole_masses_by_direction_mₑ": {"at 17° from the normal to the bc plane": 2.5, "at 12° from [1−11]": 7.3, "at 18° from [011]": 9.8}, "hole_density_of_states_mass_mₑ": 6.1, "effective_density_of_valence_states_at_300_K_per_cm3": 3.7e+20, "valence_top_at": "near k = (0.51, 0.54, 0.34)", "distance_to_the_next_valence_band_eV": 0.01}, "structure": {"cell": {"a": 5.622, "b": 6.75, "c": 8.193, "alpha": 92.56, "beta": 73.79, "gamma": 69.39}, "sites": [["Rb", "1a", 0, 0, 0], ["Al", "1a", 0.0102, 0.138, 0.4947], ["Br", "1a", 0.1129, 0.3282, 0.6892], ["Br", "1a", 0.1332, 0.4884, 0.1393], ["Br", "1a", 0.3958, 0.9411, 0.271], ["Br", "1a", 0.537, 0.4733, 0.9317], ["Br", "1a", 0.8364, 0.9039, 0.6281], ["Br", "1a", 0.7027, 0.3817, 0.3883]], "relaxed_in": "r²SCAN+rVV10", "starting_structure": "a calculated one from the Open Quantum Materials Database"}, "ground_state": {"method": "r²SCAN+rVV10", "program": "dft", "energy_above_hull_meV_per_atom": 26, "magnetic_order": "none"}, "notes_on_the_results": {"notes": ["Electrons, whose edge lies at a point near k = (0.17, 0.1, −0.17): 0.53 mₑ at 25° from [10−1], 84 at 14° from [101] and 110 at 14° from the normal to the ac plane, with a harmonic mean of 1.56. Their density-of-states mass, with all bands and valleys, is 8.73 mₑ. At the edge's own wavevector, the next band lies 2.90 eV higher. Among the states within 0.1 eV of the edge, that vertical distance falls to about 2.53 eV.", "The remaining notes are on the crystal's structure and ground state.", "The crystal's relaxation moved far from the starting structure."]}, "run_times": {"this_property": ["r²SCAN+rVV10 single point with band energies, 5 runs (8 atoms, 48 k-points): from 8 s (bands at 106 k-points) to 15 s (bands at 320 k-points) on 16 vCPUs (Intel Xeon), summing to 59 s.", "r²SCAN+rVV10 single point with band energies (8 atoms, 48 k-points, bands at 2 k-points): 12 s on 4 vCPUs (Intel Xeon).", "BoltzTraP2, band interpolation and Boltzmann transport (8 atoms, 5 bands, 601 irreducible k-points): 6 s on 4 vCPUs (AMD EPYC).", "Together these used 17 vCPU-minutes."]}}